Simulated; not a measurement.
{"formula": "Ru2ZrIn", "space_group": "P4/mmm", "property": "plasma frequency and Fermi velocity", "method": {"name": "r²SCAN", "program": "The DFT code and BoltzTraP2 26.3.1", "known_error": "In our tests on 28 metals, its plasma frequencies missed the measured ones by 13% in the median and were mostly too high, most of all in the magnets Fe and FeSn, at 1.7 and 2.6 times the measured."}, "notes": ["BoltzTraP2 interpolated the bands from 294 irreducible k-points. The sums over the Fermi surface are at 300 K, without spin–orbit coupling. The plasma frequency is Drude's, unscreened. All electrons are taken to have one mean free path λ, which isn't calculated. Correlations that make electrons heavier are left out."], "structure": {"cell": {"a": 4.498, "c": 3.298}, "sites": [["Ru", "2e", 0, 0.5, 0.5], ["Zr", "1a", 0, 0, 0], ["In", "1c", 0.5, 0.5, 0]], "relaxed_in": "r²SCAN", "starting_structure": "a calculated one from the Alexandria database"}, "values": {"plasma_frequency_eV": 4.63, "rms_fermi_velocity_1e5_m_per_s": 5.02, "resistivity_times_mean_free_path_1e-16_ohm_m2": 12.2, "lowest_plasma_frequency_eV": 4.13, "highest_plasma_frequency_eV": 5.5, "resistivity_times_mean_free_path_along_best_axis_1e-16_ohm_m2": 9.37, "resistivity_times_mean_free_path_along_worst_axis_1e-16_ohm_m2": 14.5}, "ground_state": {"method": "r²SCAN", "program": "dft", "energy_above_hull_meV_per_atom": 17, "magnetic_order": "none"}, "notes_on_the_results": {"notes": ["The plasma frequency is 4.13 eV in the ab plane and 5.50 along c, with a root mean square of 4.63. On their own k-mesh, these sums have 0.54 states per eV and atom at the Fermi level.", "The resistivity times λ is 14.5 × 10⁻¹⁶ Ω m² in the ab plane and 9.37 along c, with a harmonic mean of 12.2."]}, "run_times": {"this_property": ["r²SCAN single point with band energies, 3 runs (4 atoms, 648 k-points): from 11 s (bands at 120 k-points) to 24 s (bands at 320 k-points) on 4 vCPUs (Intel Xeon), summing to 47 s.", "BoltzTraP2, band interpolation and Boltzmann transport, 2 runs (4 atoms, 5 bands): 6 s (120 irreducible k-points) and 7 s (294 irreducible k-points) on 4 vCPUs (AMD EPYC).", "Together these used 4.0 vCPU-minutes."]}}